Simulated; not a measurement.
{"reaction": "PCl3 + HF → PFCl2 + HCl", "what": "Exchange of Cl in phosphorus trichloride with HF, in the gas", "about": "Each species is calculated as one uncharged molecule in vacuum, in its lowest form found, whatever its form in a real solid, liquid or vapour. Molecules are chosen to fill series, and some have never been made.", "series": ["Exchange of Cl in MCl3 with HF, in the gas", "Exchange of X in PX3 with HF, in the gas", "Exchange of Cl in PCl3 with a co-reactant, in the gas"], "method": {"program": "The DFT code, in Gaussian basis sets, with all electrons and scalar relativity (X2C).", "structures": "Shapes, conformers and spins were searched with the learned potential OrbMol-v2. The lowest few of each spin were then relaxed in PBE0-D3(BJ), which also gave the harmonic vibrations. That used x2c-TZVPPall on C and H, and the energies' basis on other atoms.", "energies": "Single points on those structures, each with a search for lower electronic states, in x2c-TZVPPall (quadruple zeta from K on) with added diffuse functions, and with no counterpoise correction. Open shells are unrestricted, and so is a singlet where that lowers it. Each species has the spin that is lowest in ωB97M-V, which is the main method. ωB97M(2) is a double hybrid.", "CCSD(T)": "On restricted Hartree–Fock orbitals, in x2c-TZVPPall, plus MP2's change on going to x2c-QZVPPall with added diffuse functions. Hf to Hg instead have cc-pwCVTZ-PP and cc-pwCVQZ-PP, with core potentials. The valence is correlated, with any shells just under it, and the rest is frozen. It isn't extrapolated to a complete basis.", "thermal_terms": "An ideal gas at 1 bar, of rigid rotors with PBE0-D3(BJ)'s unscaled harmonic vibrations. The entropy of modes under about 100 cm⁻¹ is damped by Grimme's formula. Only one conformer counts, so entropies and free energies of floppy molecules are rough. All the methods share these terms, and the spin–orbit shift.", "charges_and_bond_orders": "Intrinsic charges and spin populations come from the DFT code's own form of intrinsic atomic orbitals, and bond orders are Wiberg–Mayer indices in similar orbitals.", "spin_orbit_coupling": "Only degenerate radicals' first-order lowering is counted, from their PBE0 orbitals, or for a free atom from the DFT code's built-in PBE atom."}, "check_against_measurements": "On 30 measured exchange enthalpies (nearly all the mean, per ligand, of replacing all of a centre's halides, methyls or hydrides with HF or water), ωB97M-V is off by a mean of 5 kJ/mol (11%), and passes the marks that were set beforehand. Its changes between like molecules are 19% off, and 58 of the 58 clear ones have the right sign. The other methods' mean errors are PBE0-D3(BJ) 15% on 32, r²SCAN-D4 10% on 32, ωB97M(2) 9.7%, CCSD(T) 7.6%. Cases that the two ωB97M functionals were probably fitted to don't count for those.", "check_of_the_search": "Of 139 random reactions that were searched again, with 2.5 times the effort and other random starts, 0 of 263 species and 2 of 32 saddles came out over 4 kJ/mol lower. The largest fall in a barrier was 41 kJ/mol (13%). The reaction enthalpies moved by a mean of 0.1 kJ/mol (0.04%). That leaves out 1 whose repeat hadn't ended.", "products_less_reactants": {"enthalpy_at_298_K_kJ_per_mol": {"ωB97M-V": -36.3, "PBE0-D3(BJ)": -24.7, "r²SCAN-D4": -32.9, "ωB97M(2)": -35.7, "CCSD(T)": -31.8}, "agreement": "The 5 values agree on its sign. They span 12 kJ/mol, or 32% of ωB97M-V's.", "its_parts_kJ_per_mol": {"ωB97M-V electronic energy": -31.5, "spin–orbit shift": 0.0, "PBE0-D3(BJ) zero-point energy": -3.8, "heating to 298 K": -1.0}, "PBE0-D3(BJ)_entropy_at_298_K_J_per_mol_K": 10, "ωB97M-V_Gibbs_energy_at_1_bar_kJ_per_mol": {"298 K": -39, "500 K": -41, "700 K": -43}, "D3(BJ)_dispersion's_part_of_PBE0's_value_kJ_per_mol": 3.9}, "barrier": {"path": "One step, in the reactant's spin, in which one molecule of the co-reactant binds to the centre, and passes a hydrogen to the leaving ligand's donor atom. No other mechanism was searched, and one may be faster. Any complex of the two reactants isn't calculated here. Where a Lewis acid meets a base such as NH3 or H2O, the barrier from their complex can be higher by 100 kJ/mol or more.", "search": "It's the lowest found in 16 tries with the learned potential OrbMol-v2, refined in PBE0-D3(BJ). It was followed downhill to both sides in PBE0-D3(BJ) too.", "check_against_measurements": "This kind of step is unchecked, as the check had no such case. A check on 9 measured activation energies (of β-hydride elimination from alkyls of B, Al and Ga, and of the decay of SiH4, Si2H6 and GeH4) missed its marks, as only 5 gave a saddle in PBE0. With ωB97M-V added for such saddles, 9 of the same cases give one, and ωB97M-V is off by a mean of 10 kJ/mol (6.3%), and most on Si2H6, whose saddle lies under its products. Its changes between like molecules are 83% off, and too few are clear for a verdict.", "from_the_separate_reactants_to_the_saddle_without_tunnelling": {"enthalpy_at_298_K_kJ_per_mol": {"ωB97M-V": 139.1, "PBE0-D3(BJ)": 135.7, "r²SCAN-D4": 120.3, "ωB97M(2)": 147.7, "CCSD(T)": 154.2}, "agreement": "The 5 values agree on its sign. They span 34 kJ/mol, or 24% of ωB97M-V's.", "its_parts_kJ_per_mol": {"ωB97M-V electronic energy": 140.5, "spin–orbit shift": 0.0, "PBE0-D3(BJ) zero-point energy": 3.0, "heating to 298 K": -4.4}, "PBE0-D3(BJ)_entropy_at_298_K_J_per_mol_K": -126, "ωB97M-V_Gibbs_energy_at_1_bar_kJ_per_mol": {"298 K": 177, "500 K": 203, "700 K": 230}, "D3(BJ)_dispersion's_part_of_PBE0's_value_kJ_per_mol": -4.2}, "saddle_in_PBE0-D3(BJ)": {"imaginary_wavenumber_cm⁻¹": 223, "breaking": [{"bond": "F–H", "length_Å": 0.984, "order": 0.55}, {"bond": "P–Cl", "length_Å": 2.452, "order": 0.5}], "forming": [{"bond": "Cl–H", "length_Å": 1.81, "order": 0.25}, {"bond": "P–F", "length_Å": 2.2, "order": 0.21}], "moving_hydrogen's_intrinsic_charge_e": 0.43, "centre's_intrinsic_charge_e": 0.85, "atoms_Å": "P 0.000 0.000 0.000; Cl 1.681 -0.092 1.093; Cl 0.583 2.210 -0.886; Cl -1.211 -1.160 1.226; F -0.938 1.602 1.180; H -0.496 2.232 0.566"}}, "rates": {"method": "Transition-state theory for this one path, with no tunnelling or recrossing, for a free precursor molecule in 100 Pa of the co-reactant. It's capped where the step or its reverse would outrun the collisions of hard spheres 5 Å across. Where the two bind by over about 90 kJ/mol, most of the precursor can be held as their complex, and reacts more slowly than this. It's the forward rate alone, in the high-pressure limit, so a small molecule at a reactor's pressure can be far slower, and a surface far faster. The rates aren't checked against measurements, and an error of 10 kJ/mol changes one 8-fold at 300 °C. The methods share their entropies, whose error can be tenfold too, and isn't in the spread.", "200 °C": {"log10_of_the_rate_per_s": {"ωB97M-V": -12.1, "PBE0-D3(BJ)": -11.7, "r²SCAN-D4": -10.0, "ωB97M(2)": -13.0, "CCSD(T)": -13.7}, "spread_across_methods_in_powers_of_ten": 3.8, "in_ωB97M-V": {"set_by": "the saddle", "ΔH_kJ_per_mol": 138, "log10_of_the_prefactor_of_exp(−ΔH/RT)_per_s": 3.2}}, "300 °C": {"log10_of_the_rate_per_s": {"ωB97M-V": -9.4, "PBE0-D3(BJ)": -9.1, "r²SCAN-D4": -7.6, "ωB97M(2)": -10.1, "CCSD(T)": -10.7}, "spread_across_methods_in_powers_of_ten": 3.1, "in_ωB97M-V": {"set_by": "the saddle", "ΔH_kJ_per_mol": 138, "log10_of_the_prefactor_of_exp(−ΔH/RT)_per_s": 3.2}}, "400 °C": {"log10_of_the_rate_per_s": {"ωB97M-V": -7.4, "PBE0-D3(BJ)": -7.2, "r²SCAN-D4": -6.0, "ωB97M(2)": -8.1, "CCSD(T)": -8.6}, "spread_across_methods_in_powers_of_ten": 2.6, "in_ωB97M-V": {"set_by": "the saddle", "ΔH_kJ_per_mol": 138, "log10_of_the_prefactor_of_exp(−ΔH/RT)_per_s": 3.3}}}, "species": [{"species": "PCl3", "name": "phosphorus trichloride", "formula": "Cl3P", "spin": "singlet", "starts_relaxed": {"by the learned potential": 16, "by DFT, until clearly higher": 3}, "in_PBE0-D3(BJ)": {"bonds_to_the_centre": [{"ligand": "Cl", "count": 3, "distances_Å": {"P–Cl": 2.048}, "bond_order": 0.94, "relaxed_force_constant_N_per_m": 245, "ligand's_intrinsic_charge_e": -0.24}], "angles_degrees": {"Cl–P–Cl": [101]}, "centre's_charge_e": {"intrinsic": 0.71, "Bader": 1.65}, "dipole_moment_D": 0.5, "highest_filled_level_eV": -8.23, "orbital_gap_eV": 6.86, "zero_point_energy_kJ_per_mol": 12.9, "entropy_at_298_K_J_per_mol_K": 312, "strongest_harmonic_infrared_bands_[cm⁻¹,km/mol]": [[258, 1], [506, 293], [519, 27]], "atoms_Å": "P 0.000 0.000 0.000; Cl 1.656 -1.009 -0.658; Cl 0.796 1.861 0.313; Cl -0.116 -0.686 1.926"}}, {"species": "HF", "name": "hydrogen fluoride", "formula": "HF", "smiles": "F", "spin": "singlet"}, {"species": "PFCl2", "name": "dichlorofluorophosphine", "formula": "Cl2FP", "spin": "singlet", "starts_relaxed": {"by the learned potential": 16, "by DFT, until clearly higher": 3}, "in_PBE0-D3(BJ)": {"bonds_to_the_centre": [{"ligand": "F", "count": 1, "distances_Å": {"P–F": 1.582}, "bond_order": 0.71, "relaxed_force_constant_N_per_m": 484, "ligand's_intrinsic_charge_e": -0.5}, {"ligand": "Cl", "count": 2, "distances_Å": {"P–Cl": 2.045}, "bond_order": 0.95, "relaxed_force_constant_N_per_m": 251, "ligand's_intrinsic_charge_e": -0.25}], "angles_degrees": {"Cl–P–Cl": [101], "Cl–P–F": [99]}, "centre's_charge_e": {"intrinsic": 0.99, "Bader": 1.94}, "dipole_moment_D": 0.7, "highest_filled_level_eV": -8.47, "orbital_gap_eV": 7.13, "zero_point_energy_kJ_per_mol": 16.0, "entropy_at_298_K_J_per_mol_K": 309, "strongest_harmonic_infrared_bands_[cm⁻¹,km/mol]": [[263, 1], [323, 2], [516, 186], [534, 73], [838, 132]], "atoms_Å": "P 0.000 0.000 0.000; F 1.327 -0.741 -0.440; Cl 0.772 1.869 0.304; Cl -0.113 -0.679 1.926"}}, {"species": "HCl", "name": "hydrogen chloride", "formula": "HCl", "smiles": "Cl", "spin": "singlet"}], "run_times": ["search over shapes, conformers and spins, with the learned potential OrbMol-v2, 4 runs (2 to 4 atoms): 9 to 16 s each on 4 vCPUs (AMD EPYC).", "PBE0-D3(BJ) relaxations and vibrations, in the DFT code, 4 runs (2 to 4 atoms): 4 to 75 s each on 4 vCPUs (AMD EPYC).", "single points in four functionals, with PBE0's charges and bond orders, in the DFT code, 5 runs (2 to 6 atoms): 8 to 61 s each on 4 vCPUs (AMD EPYC).", "CCSD(T) in a triple-zeta basis, and MP2 in a quadruple-zeta one, in the DFT code, 3 runs (4 to 6 atoms): 8 to 31 s each on 8 vCPUs (AMD EPYC).", "CCSD(T) in a triple-zeta basis, and MP2 in a quadruple-zeta one, in the DFT code, 2 runs (2 atoms): 3 s each on 4 vCPUs (AMD EPYC).", "search for the saddle point, with the learned potential OrbMol-v2 (6 atoms): 80 s on 4 vCPUs (AMD EPYC).", "PBE0-D3(BJ) saddle search and vibrations, in the DFT code (6 atoms): 158 s on 4 vCPUs (AMD EPYC)."]}